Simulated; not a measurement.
{"formula": "Y8PtTe4Se3", "space_group": "R-3m", "property": "electric field gradients and quadrupole couplings", "method": {"name": "r²SCAN+rVV10", "program": "dft", "known_error": "In our tests on 74 crystals, 83 quadrupole couplings of various elements lay typically 10% from the measured ones, and within 25% four times in five, though small ones can be far off."}, "notes": ["The gradients are for atoms at rest. Vzz is the tensor's principal value of largest size. A site's number counts its element's sites in the structure's order.", "Spin–orbit coupling is left out, which can move the gradients at and beside Pt and Te. In our tests it moved some heavy elements' by next to nothing, and Bi's in Bi₂Se₃ by over half."], "caution": "Some of these results are doubtful; see the notes after them.", "structure": {"cell": {"a": 8.406, "c": 20.978}, "sites": [["Y", "6c", 0, 0, 0.2579], ["Y", "18h", 0.158, 0.842, 0.0728], ["Pt", "3a", 0, 0, 0], ["Te", "3b", 0, 0, 0.5], ["Te", "9d", 0.5, 0, 0.5], ["Se", "9e", 0.5, 0, 0]], "relaxed_in": "r²SCAN+rVV10", "starting_structure": "a calculated one from the Alexandria database"}, "values": {"sites": {"Y1": {"Vzz_1e21_V_per_m2": 0.2, "asymmetry": 0.0}, "Y2": {"Vzz_1e21_V_per_m2": -4.71, "asymmetry": 0.05}, "Pt": {"Vzz_1e21_V_per_m2": null}, "Te1": {"Vzz_1e21_V_per_m2": 5.78, "asymmetry": 0.0}, "Te2": {"Vzz_1e21_V_per_m2": 6.3, "asymmetry": 0.11}, "Se": {"Vzz_1e21_V_per_m2": 3.29, "asymmetry": 0.55, "Vzz_axis": "at 15° to its shortest bond (to Y)"}}}, "ground_state": {"method": "r²SCAN+rVV10", "program": "dft", "energy_above_hull_meV_per_atom": 18, "magnetic_order": "none"}, "notes_on_the_results": {"notes": ["In 10²¹ V/m², Vzz comes out as +0.77 (asymmetry 0.00) at Pt. That isn't given as a value, since it's what is left of large parts that cancel, on which our codes have disagreed.", "By Löwdin's projections, Se's p orbital along the axis of Vzz holds 1.55 electrons, and the two across it 1.57 each on average. These counts move charge from anions to cations, so they compare only between sites with like neighbours, and to about 0.03 electron. In our tests an imbalance of under 0.2 electron followed the gradient poorly.", "At Y1, Y2, Te1 and Te2, a coarser mesh of k-points may change the gradient by up to a quarter, or by 0.04 × 10²¹ V/m² where it is small.", "The remaining notes are on the crystal's structure and ground state.", "Spin–orbit coupling takes the ground state's density of states at the Fermi level from 0.37 to 0.28 per eV per atom."]}, "run_times": {"this_property": ["r²SCAN+rVV10 single point with electric field gradients, 2 runs (16 atoms): 17 s (6×6×6 k-mesh) and 27 s (448 k-points) on 16 vCPUs (AMD EPYC).", "r²SCAN+rVV10 single point (16 atoms, 8×8×8 k-mesh): 36 s on 16 vCPUs (AMD EPYC).", "Together these used 21 vCPU-minutes."]}}